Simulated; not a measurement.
{"formula": "Zr2Zn3", "space_group": "P4/mbm", "property": "Bader charges", "method": {"name": "r²SCAN, with Bader's analysis of the density", "program": "our DFT code", "known_error": "In our tests on over 100 crystals, our DFT code's and VASP's mean charges of an element differed by 0.01 e in the median, and by about 0.3 e at most, in perchlorates, where our DFT code's match a calculation with all the electrons."}, "notes": ["Sites are numbered by element in the order of the structure's list, and are given only where an element's atoms differ by 0.05 e or more.", "A Bader charge is not an oxidation state: in a salt it's usually smaller, and in an alloy it also counts how the atoms share the space.", "Our own script averages the atoms' charges, and gives any maximum of the density on a bond between two like atoms of a non-metal or metalloid to those atoms.", "Electrons between the atoms, as in an electride, count as an atom's unless the density has a maximum there."], "structure": {"cell": {"a": 6.519, "c": 4.181}, "sites": [["Zr", "4g", 0.1708, 0.6708, 0], ["Zn", "2b", 0, 0, 0.5], ["Zn", "4h", 0.3665, 0.8665, 0.5]], "relaxed_in": "r²SCAN", "starting_structure": "a calculated one from the Alexandria database"}, "values": {"mean_charges_e": {"Zr": 1.31, "Zn": -0.87}, "charges_of_unlike_sites_e": {"Zn1": -0.63, "Zn2": -1.0}, "mean_basin_volumes_Å3": {"Zr": 16.5, "Zn": 18.6}}, "ground_state": {"method": "r²SCAN", "program": "our DFT code", "energy_above_hull_meV_per_atom": 29, "magnetic_order": "none"}, "run_times": {"this_property": ["Our DFT code, r²SCAN single point with Bader charges (10 atoms, 504 k-points): 28 s on 4 vCPUs (AMD EPYC)."]}}